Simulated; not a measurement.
{"material": "amorphous Ta₀.₈La₀.₂O₂.₃ on 4H-SiC", "family": "amorphous insulators on GaN and silicon carbide", "design": {"channel": "4H-SiC", "host": "Ta", "guest": "La", "share": 0.2, "nitrogen": 0}, "what": "one periodic stack of amorphous Ta₀.₈La₀.₂O₂.₃ and 4H-SiC(0001), with two interfaces", "formula": "La6Ta24C120H24O81Si120", "method": "Quenched from the melt with the learned potential PET-MAD, and partly relaxed in r²SCAN with the channel's inner planes held. The barriers use this stack's line-up, HSE06 edges for the channel, and dielectric-dependent PBE0 edges for the vibrating glass. The channel is two mirrored halves, whose backs are capped with hydrogen and face each other across a gap.", "check_against_measurements": {"summary": "Barriers for holes were compared with 18 photoemission values from three groups, mostly of simple oxides on GaN. A change of insulator within one group's values was 0.63 eV off, against 1.03 eV for predicting no change, but among the metal oxides alone it was hardly better than predicting no change. Barriers for electrons failed the same check (1.6 eV off, no better than no change), and oxynitrides, the interface's own dipole and the other properties are unchecked.", "properties": {"barrier for holes": {"bar": "missed, with an error in a change of 0.63 eV, where 0.5 was allowed and predicting no change gives 1.03", "least_change_taken_as_resolved": "0.65 eV"}}, "failed": {"barrier for electrons": "an error in a change of 1.63 eV, against a bar of 0.50 and 1.60 for predicting no change"}}, "known_limit": "Against 12 measured cases on GaN and SiC, ten of this method's conduction edges were within about 0.8 eV, as often high as low. MgO's was about 3 eV too low, and that of an oxide of Al and Ti 1.5 eV too high. So a change in the barrier for electrons between insulators was no better than predicting none.", "caveats": ["By our own rule, a cell is partly crystallised if its cations' strongest Bragg peak is over half a perfect crystal's. Glassy ones have 0.15 to 0.4 of it, and some lie between.", "The hybrid's gaps of these glasses can miss those of real films by about 2 eV either way. Silica's is 9.9 eV against a measured 8.9 (Afanas'ev and Stesmans, 2000), and MgO's barriers on GaN are 2.3 eV for holes and 0.1 for electrons, against a measured 1.2 and 2.8 (Supardan and colleagues, 2019)."], "quench_ps": 13.8, "partly_crystallised": false, "strongest_bragg_peak_of_the_cations": 0.312, "barriers_ev": {"electrons": 0.878, "holes": 1.674}, "r2scan_gap_at_one_k_point_ev": 2.751, "largest_force_left_ev_angstrom": 0.64, "structure_from_learned_potential": {"lattice_angstrom": [[9.228, 5.328, 0.0], [-9.228, 5.328, 0.0], [0.0, 0.0, 46.488]], "sites_fractional": [["Si", 0.9939, 0.5006, 0.5884], ["Si", 0.1688, 0.8323, 0.5907], ["Si", 0.0006, 0.0004, 0.5913], ["Si", 0.1671, 0.3385, 0.589], ["Si", 0.3339, 0.6677, 0.5889], ["Si", 0.3341, 0.1697, 0.5906], ["Si", 0.5019, 0.5048, 0.5891], ["Si", 0.6653, 0.8351, 0.59], ["Si", 0.5028, 0.0068, 0.5902], ["Si", 0.669, 0.334, 0.5873], ["Si", 0.8306, 0.6648, 0.5901], ["Si", 0.8383, 0.1698, 0.5901], ["C", 0.1656, 0.6658, 0.5762], ["C", 0.3331, 0.0022, 0.5769], ["C", 0.1674, 0.1692, 0.5774], ["C", 0.3346, 0.502, 0.5755], ["C", 0.4997, 0.8374, 0.5765], ["C", 0.5001, 0.3352, 0.5763], ["C", 0.6681, 0.6703, 0.5759], ["C", 0.8339, 0.001, 0.5769], ["C", 0.6701, 0.1673, 0.5756], ["C", 0.8315, 0.502, 0.5746], ["C", 0.0009, 0.8327, 0.5776], ["C", 1.0, 0.3363, 0.5754], ["Si", 0.1664, 0.6665, 0.5354], ["Si", 0.333, 0.0003, 0.5358], ["Si", 0.1668, 0.1669, 0.536], ["Si", 0.3335, 0.5003, 0.5351], ["Si", 0.5001, 0.8344, 0.5356], ["Si", 0.4995, 0.3336, 0.5354], ["Si", 0.6672, 0.6675, 0.5354], ["Si", 0.8333, 0.0, 0.5359], ["Si", 0.6674, 0.1662, 0.5352], ["Si", 0.8331, 0.5006, 0.5347], ["Si", 0.0001, 0.8331, 0.5362], ["Si", 0.9997, 0.3337, 0.5351], ["C", 0.1667, 0.5, 0.5219], ["C", 0.3333, 0.8333, 0.5219], ["C", 0.1667, 1.0, 0.5219], ["C", 0.3333, 0.3333, 0.5219], ["C", 0.5, 0.6667, 0.5219], ["C", 0.5, 0.1667, 0.5219], ["C", 0.6667, 0.5, 0.5219], ["C", 0.8333, 0.8333, 0.5219], ["C", 0.6667, 1.0, 0.5219], ["C", 0.8333, 0.3333, 0.5219], ["C", 0.0, 0.6667, 0.5219], ["C", 0.0, 0.1667, 0.5219], ["Si", 0.1667, 0.5, 0.4812], ["Si", 0.3333, 0.8333, 0.4812], ["Si", 0.1667, 1.0, 0.4812], ["Si", 0.3333, 0.3333, 0.4812], ["Si", 0.5, 0.6667, 0.4812], ["Si", 0.5, 0.1667, 0.4812], ["Si", 0.6667, 0.5, 0.4812], ["Si", 0.8333, 0.8333, 0.4812], ["Si", 0.6667, 1.0, 0.4812], ["Si", 0.8333, 0.3333, 0.4812], ["Si", 0.0, 0.6667, 0.4812], ["Si", 0.0, 0.1667, 0.4812], ["C", 0.1667, 0.6667, 0.4676], ["C", 0.3333, 0.0, 0.4676], ["C", 0.1667, 0.1667, 0.4676], ["C", 0.3333, 0.5, 0.4676], ["C", 0.5, 0.8333, 0.4676], ["C", 0.5, 0.3333, 0.4676], ["C", 0.6667, 0.6667, 0.4676], ["C", 0.8333, 0.0, 0.4676], ["C", 0.6667, 0.1667, 0.4676], ["C", 0.8333, 0.5, 0.4676], ["C", 0.0, 0.8333, 0.4676], ["C", 0.0, 0.3333, 0.4676], ["Si", 0.1667, 0.6667, 0.427], ["Si", 0.3333, 0.0, 0.427], ["Si", 0.1667, 0.1667, 0.427], ["Si", 0.3333, 0.5, 0.427], ["Si", 0.5, 0.8333, 0.427], ["Si", 0.5, 0.3333, 0.427], ["Si", 0.6667, 0.6667, 0.427], ["Si", 0.8333, 0.0, 0.427], ["Si", 0.6667, 0.1667, 0.427], ["Si", 0.8333, 0.5, 0.427], ["Si", 0.0, 0.8333, 0.427], ["Si", 0.0, 0.3333, 0.427], ["C", 1.0, 0.5, 0.4136], ["C", 0.1667, 0.8333, 0.4136], ["C", 0.0, 0.0, 0.4136], ["C", 0.1667, 0.3333, 0.4136], ["C", 0.3333, 0.6667, 0.4136], ["C", 0.3333, 0.1667, 0.4136], ["C", 0.5, 0.5, 0.4136], ["C", 0.6667, 0.8333, 0.4136], ["C", 0.5, 1.0, 0.4136], ["C", 0.6667, 0.3333, 0.4136], ["C", 0.8333, 0.6667, 0.4136], ["C", 0.8333, 0.1667, 0.4136], ["Si", 1.0, 0.5, 0.3728], ["Si", 0.1667, 0.8333, 0.3728], ["Si", 0.0, 0.0, 0.3728], ["Si", 0.1667, 0.3333, 0.3728], ["Si", 0.3333, 0.6667, 0.3728], ["Si", 0.3333, 0.1667, 0.3728], ["Si", 0.5, 0.5, 0.3728], ["Si", 0.6667, 0.8333, 0.3728], ["Si", 0.5, 1.0, 0.3728], ["Si", 0.6667, 0.3333, 0.3728], ["Si", 0.8333, 0.6667, 0.3728], ["Si", 0.8333, 0.1667, 0.3728], ["C", 0.1667, 0.6667, 0.3593], ["C", 0.3333, 0.0, 0.3593], ["C", 0.1667, 0.1667, 0.3593], ["C", 0.3333, 0.5, 0.3593], ["C", 0.5, 0.8333, 0.3593], ["C", 0.5, 0.3333, 0.3593], ["C", 0.6667, 0.6667, 0.3593], ["C", 0.8333, 0.0, 0.3593], ["C", 0.6667, 0.1667, 0.3593], ["C", 0.8333, 0.5, 0.3593], ["C", 0.0, 0.8333, 0.3593], ["C", 0.0, 0.3333, 0.3593], ["H", 0.1667, 0.6667, 0.3363], ["H", 0.3333, 0.0, 0.3363], ["H", 0.1667, 0.1667, 0.3363], ["H", 0.3333, 0.5, 0.3363], ["H", 0.5, 0.8333, 0.3363], ["H", 0.5, 0.3333, 0.3363], ["H", 0.6667, 0.6667, 0.3363], ["H", 0.8333, 0.0, 0.3363], ["H", 0.6667, 0.1667, 0.3363], ["H", 0.8333, 0.5, 0.3363], ["H", 0.0, 0.8333, 0.3363], ["H", 0.0, 0.3333, 0.3363], ["Si", 0.9995, 0.5043, 0.0001], ["Si", 0.1636, 0.836, 1.0], ["Si", 0.999, 0.0069, 0.0003], ["Si", 0.1651, 0.3369, 0.0], ["Si", 0.3299, 0.6675, 0.001], ["Si", 0.3322, 0.168, 0.9991], ["Si", 0.4993, 0.4989, 0.9997], ["Si", 0.6625, 0.8352, 0.9997], ["Si", 0.5005, 0.0053, 0.0008], ["Si", 0.6662, 0.3372, 0.0006], ["Si", 0.8317, 0.6682, 0.0013], ["Si", 0.8304, 0.1699, 0.0004], ["C", 0.1644, 0.6698, 0.014], ["C", 0.3313, 0.0008, 0.0131], ["C", 0.1668, 0.171, 0.0134], ["C", 0.3332, 0.5012, 0.0132], ["C", 0.4976, 0.8353, 0.0135], ["C", 0.4986, 0.3338, 0.0138], ["C", 0.6644, 0.6689, 0.0129], ["C", 0.8298, 0.0016, 0.0135], ["C", 0.6663, 0.1708, 0.0141], ["C", 0.8336, 0.5026, 0.0141], ["C", 0.9982, 0.8377, 0.0133], ["C", 0.9984, 0.3364, 0.0133], ["Si", 0.1662, 0.6674, 0.0543], ["Si", 0.3329, 1.0, 0.0539], ["Si", 0.167, 0.1677, 0.054], ["Si", 0.3334, 0.4997, 0.054], ["Si", 0.4996, 0.8337, 0.0542], ["Si", 0.4995, 0.3332, 0.0541], ["Si", 0.6661, 0.6671, 0.054], ["Si", 0.8326, 0.0, 0.0541], ["Si", 0.6667, 0.1676, 0.0544], ["Si", 0.8335, 0.5002, 0.0544], ["Si", 0.9999, 0.8344, 0.0541], ["Si", 0.9997, 0.3338, 0.0541], ["C", 0.1667, 0.5, 0.0676], ["C", 0.3333, 0.8333, 0.0676], ["C", 0.1667, 1.0, 0.0676], ["C", 0.3333, 0.3333, 0.0676], ["C", 0.5, 0.6667, 0.0676], ["C", 0.5, 0.1667, 0.0676], ["C", 0.6667, 0.5, 0.0676], ["C", 0.8333, 0.8333, 0.0676], ["C", 0.6667, 1.0, 0.0676], ["C", 0.8333, 0.3333, 0.0676], ["C", 0.0, 0.6667, 0.0676], ["C", 0.0, 0.1667, 0.0676], ["Si", 0.1667, 0.5, 0.1083], ["Si", 0.3333, 0.8333, 0.1083], ["Si", 0.1667, 1.0, 0.1083], ["Si", 0.3333, 0.3333, 0.1083], ["Si", 0.5, 0.6667, 0.1083], ["Si", 0.5, 0.1667, 0.1083], ["Si", 0.6667, 0.5, 0.1083], ["Si", 0.8333, 0.8333, 0.1083], ["Si", 0.6667, 1.0, 0.1083], ["Si", 0.8333, 0.3333, 0.1083], ["Si", 0.0, 0.6667, 0.1083], ["Si", 0.0, 0.1667, 0.1083], ["C", 0.1667, 0.6667, 0.1219], ["C", 0.3333, 0.0, 0.1219], ["C", 0.1667, 0.1667, 0.1219], ["C", 0.3333, 0.5, 0.1219], ["C", 0.5, 0.8333, 0.1219], ["C", 0.5, 0.3333, 0.1219], ["C", 0.6667, 0.6667, 0.1219], ["C", 0.8333, 0.0, 0.1219], ["C", 0.6667, 0.1667, 0.1219], ["C", 0.8333, 0.5, 0.1219], ["C", 0.0, 0.8333, 0.1219], ["C", 0.0, 0.3333, 0.1219], ["Si", 0.1667, 0.6667, 0.1625], ["Si", 0.3333, 0.0, 0.1625], ["Si", 0.1667, 0.1667, 0.1625], ["Si", 0.3333, 0.5, 0.1625], ["Si", 0.5, 0.8333, 0.1625], ["Si", 0.5, 0.3333, 0.1625], ["Si", 0.6667, 0.6667, 0.1625], ["Si", 0.8333, 0.0, 0.1625], ["Si", 0.6667, 0.1667, 0.1625], ["Si", 0.8333, 0.5, 0.1625], ["Si", 0.0, 0.8333, 0.1625], ["Si", 0.0, 0.3333, 0.1625], ["C", 1.0, 0.5, 0.1759], ["C", 0.1667, 0.8333, 0.1759], ["C", 0.0, 0.0, 0.1759], ["C", 0.1667, 0.3333, 0.1759], ["C", 0.3333, 0.6667, 0.1759], ["C", 0.3333, 0.1667, 0.1759], ["C", 0.5, 0.5, 0.1759], ["C", 0.6667, 0.8333, 0.1759], ["C", 0.5, 1.0, 0.1759], ["C", 0.6667, 0.3333, 0.1759], ["C", 0.8333, 0.6667, 0.1759], ["C", 0.8333, 0.1667, 0.1759], ["Si", 1.0, 0.5, 0.2166], ["Si", 0.1667, 0.8333, 0.2166], ["Si", 0.0, 0.0, 0.2166], ["Si", 0.1667, 0.3333, 0.2166], ["Si", 0.3333, 0.6667, 0.2166], ["Si", 0.3333, 0.1667, 0.2166], ["Si", 0.5, 0.5, 0.2166], ["Si", 0.6667, 0.8333, 0.2166], ["Si", 0.5, 1.0, 0.2166], ["Si", 0.6667, 0.3333, 0.2166], ["Si", 0.8333, 0.6667, 0.2166], ["Si", 0.8333, 0.1667, 0.2166], ["C", 0.1667, 0.6667, 0.2302], ["C", 0.3333, 0.0, 0.2302], ["C", 0.1667, 0.1667, 0.2302], ["C", 0.3333, 0.5, 0.2302], ["C", 0.5, 0.8333, 0.2302], ["C", 0.5, 0.3333, 0.2302], ["C", 0.6667, 0.6667, 0.2302], ["C", 0.8333, 0.0, 0.2302], ["C", 0.6667, 0.1667, 0.2302], ["C", 0.8333, 0.5, 0.2302], ["C", 0.0, 0.8333, 0.2302], ["C", 0.0, 0.3333, 0.2302], ["H", 0.1667, 0.6667, 0.2532], ["H", 0.3333, 0.0, 0.2532], ["H", 0.1667, 0.1667, 0.2532], ["H", 0.3333, 0.5, 0.2532], ["H", 0.5, 0.8333, 0.2532], ["H", 0.5, 0.3333, 0.2532], ["H", 0.6667, 0.6667, 0.2532], ["H", 0.8333, 0.0, 0.2532], ["H", 0.6667, 0.1667, 0.2532], ["H", 0.8333, 0.5, 0.2532], ["H", 0.0, 0.8333, 0.2532], ["H", 0.0, 0.3333, 0.2532], ["O", 0.6079, 0.3806, 0.6689], ["O", 0.9589, 0.1026, 0.8432], ["O", 0.8627, 0.1851, 0.6254], ["Ta", 0.2415, 0.7404, 0.6572], ["O", 0.2357, 0.2409, 0.7679], ["Ta", 0.4997, 0.6554, 0.6521], ["O", 0.394, 0.7699, 0.7938], ["O", 0.6732, 0.069, 0.8306], ["O", 0.8343, 0.0544, 0.9181], ["O", 0.5302, 0.9621, 0.9128], ["O", 0.5096, 0.0356, 0.6253], ["O", 0.6678, 0.1717, 0.7303], ["Ta", 0.6637, 0.7178, 0.7745], ["O", 0.9073, 0.2653, 0.7978], ["O", 0.3503, 0.176, 0.6266], ["O", 0.2938, 0.2727, 0.8275], ["Ta", 0.6608, 0.9972, 0.9407], ["Ta", 0.3564, 0.3907, 0.7935], ["O", 0.7449, 0.5467, 0.8576], ["O", 0.2988, 0.7656, 0.7389], ["O", 0.3102, 0.6514, 0.9663], ["O", 0.032, 0.9192, 0.7388], ["O", 0.1433, 0.8283, 0.9643], ["O", 0.1672, 0.9907, 0.8132], ["O", 0.4295, 0.782, 0.671], ["O", 0.8413, 0.3475, 0.6699], ["O", 0.8236, 0.1653, 0.965], ["O", 0.6223, 0.6113, 0.9122], ["Ta", 0.9871, 0.6883, 0.9387], ["O", 0.814, 0.5412, 0.916], ["O", 0.736, 0.0605, 0.6881], ["O", 0.8116, 0.4474, 0.8051], ["O", 0.4661, 0.4028, 0.7235], ["O", 0.3457, 0.5982, 0.913], ["Ta", 0.8471, 0.2443, 0.7099], ["O", 0.8168, 0.6385, 0.6251], ["O", 0.0605, 0.3539, 0.9158], ["O", 0.1511, 0.3442, 0.9643], ["O", 0.65, 0.8436, 0.9639], ["O", 0.0625, 0.6695, 0.8208], ["La", 0.8463, 0.9571, 0.6622], ["O", 0.9684, 0.4922, 0.6238], ["O", 0.0886, 0.571, 0.7715], ["O", 0.2391, 0.4828, 0.7326], ["O", 0.5395, 0.2677, 0.8422], ["O", 0.7009, 0.7797, 0.8728], ["Ta", 0.3022, 0.384, 0.7088], ["O", 0.4073, 0.4783, 0.8674], ["Ta", 0.8087, 0.6962, 0.8853], ["O", 0.6746, 0.8668, 0.8065], ["Ta", 0.0089, 0.8089, 0.8218], ["O", 0.1427, 0.1556, 0.9121], ["O", 0.1305, 0.5462, 0.6673], ["O", 0.9379, 0.1715, 0.7348], ["O", 0.6696, 0.3522, 0.9655], ["O", 0.8861, 0.6294, 0.683], ["O", 0.1573, 0.3543, 0.624], ["La", 0.65, 0.3793, 0.743], ["O", 0.2781, 0.0751, 0.8734], ["O", 0.0141, 0.2532, 0.6807], ["O", 0.3614, 0.4862, 0.6737], ["O", 0.833, 0.6577, 0.9661], ["Ta", 0.6502, 0.4407, 0.8225], ["O", 0.0108, 0.5207, 0.9644], ["O", 0.7415, 0.6227, 0.7534], ["O", 0.0016, 0.0316, 0.9655], ["O", 0.4537, 0.7634, 0.858], ["O", 0.5097, 0.4917, 0.9646], ["Ta", 0.3396, 0.1121, 0.8373], ["O", 0.1825, 0.8187, 0.6258], ["Ta", 0.5056, 0.1871, 0.6489], ["O", 0.9661, 0.8151, 0.9148], ["O", 0.5601, 0.5536, 0.8135], ["Ta", 0.8436, 0.0767, 0.8127], ["La", 0.342, 0.057, 0.9236], ["O", 0.5053, 0.5237, 0.624], ["Ta", 0.2845, 0.6258, 0.7643], ["O", 0.2175, 0.4621, 0.7991], ["La", 0.1483, 0.2979, 0.8671], ["Ta", 0.0181, 0.1682, 0.9363], ["Ta", 0.0127, 0.3536, 0.6487], ["Ta", 0.4934, 0.6483, 0.8848], ["O", 0.0504, 0.4309, 0.846], ["O", 0.6733, 0.3287, 0.6223], ["O", 0.6531, 0.8268, 0.6253], ["Ta", 0.0595, 0.0977, 0.7484], ["O", 0.9977, 0.9975, 0.6257], ["O", 0.4593, 0.0855, 0.6817], ["O", 0.6531, 0.7274, 0.6764], ["O", 0.4518, 0.5748, 0.769], ["O", 0.2003, 0.8168, 0.688], ["O", 0.9447, 0.0382, 0.7828], ["La", 0.0333, 0.6998, 0.7256], ["Ta", 0.7991, 0.498, 0.6545], ["O", 0.1248, 0.6554, 0.918], ["O", 0.8441, 0.7546, 0.8011], ["Ta", 0.6213, 0.4522, 0.9367], ["O", 0.8905, 0.4301, 0.7251], ["O", 0.5038, 0.2995, 0.9151], ["Ta", 0.5087, 0.8809, 0.8253], ["O", 0.9687, 0.818, 0.8603], ["O", 0.1754, 0.1853, 0.7121], ["O", 0.5191, 0.0198, 0.9658], ["O", 0.3296, 0.1598, 0.9647], ["La", 0.5197, 0.9329, 0.7134], ["O", 0.3953, 0.9711, 0.8303], ["Ta", 0.1791, 0.5312, 0.9366], ["O", 0.6504, 0.8342, 0.7478], ["O", 0.5128, 0.3334, 0.7876], ["O", 0.341, 0.6699, 0.6241], ["Ta", 0.0116, 0.464, 0.8094]]}, "structure_after_r2scan": {"lattice_angstrom": [[9.228, 5.328, 0.0], [-9.228, 5.328, 0.0], [0.0, 0.0, 46.488]], "sites_fractional": [["Si", 0.9943, 0.4986, 0.5879], ["Si", 0.1687, 0.8321, 0.59], ["Si", 0.9997, 0.9987, 0.5913], ["Si", 0.168, 0.3378, 0.5885], ["Si", 0.3341, 0.6674, 0.5886], ["Si", 0.3342, 0.1677, 0.5906], ["Si", 0.5018, 0.5037, 0.5892], ["Si", 0.6669, 0.8331, 0.5905], ["Si", 0.5036, 0.0049, 0.5894], ["Si", 0.6685, 0.3327, 0.5872], ["Si", 0.8311, 0.6626, 0.5903], ["Si", 0.8399, 0.1704, 0.5901], ["C", 0.1656, 0.6651, 0.5761], ["C", 0.3338, 0.0011, 0.5766], ["C", 0.1674, 0.1677, 0.5775], ["C", 0.3352, 0.5016, 0.5753], ["C", 0.5014, 0.8361, 0.5765], ["C", 0.4999, 0.3342, 0.5764], ["C", 0.6689, 0.6686, 0.5761], ["C", 0.8338, 0.0002, 0.5771], ["C", 0.6711, 0.1672, 0.5756], ["C", 0.8316, 0.5005, 0.5746], ["C", 0.0004, 0.8316, 0.5775], ["C", 0.0013, 0.3356, 0.5749], ["Si", 0.1663, 0.6661, 0.5354], ["Si", 0.3331, 0.0002, 0.5357], ["Si", 0.1668, 0.1665, 0.536], ["Si", 0.3336, 0.5002, 0.5351], ["Si", 0.5006, 0.8342, 0.5356], ["Si", 0.4995, 0.3334, 0.5355], ["Si", 0.6675, 0.6672, 0.5356], ["Si", 0.8331, 0.9998, 0.5361], ["Si", 0.6678, 0.1663, 0.5352], ["Si", 0.833, 0.5004, 0.5347], ["Si", 0.9997, 0.8328, 0.5361], ["Si", 0.9999, 0.3336, 0.5349], ["C", 0.1667, 0.5, 0.5219], ["C", 0.3333, 0.8333, 0.5219], ["C", 0.1667, 1.0, 0.5219], ["C", 0.3333, 0.3333, 0.5219], ["C", 0.5, 0.6667, 0.5219], ["C", 0.5, 0.1667, 0.5219], ["C", 0.6667, 0.5, 0.5219], ["C", 0.8333, 0.8333, 0.5219], ["C", 0.6667, 1.0, 0.5219], ["C", 0.8333, 0.3333, 0.5219], ["C", 0.0, 0.6667, 0.5219], ["C", 0.0, 0.1667, 0.5219], ["Si", 0.1667, 0.5, 0.4812], ["Si", 0.3333, 0.8333, 0.4812], ["Si", 0.1667, 1.0, 0.4812], ["Si", 0.3333, 0.3333, 0.4812], ["Si", 0.5, 0.6667, 0.4812], ["Si", 0.5, 0.1667, 0.4812], ["Si", 0.6667, 0.5, 0.4812], ["Si", 0.8333, 0.8333, 0.4812], ["Si", 0.6667, 1.0, 0.4812], ["Si", 0.8333, 0.3333, 0.4812], ["Si", 0.0, 0.6667, 0.4812], ["Si", 0.0, 0.1667, 0.4812], ["C", 0.1667, 0.6667, 0.4676], ["C", 0.3333, 0.0, 0.4676], ["C", 0.1667, 0.1667, 0.4676], ["C", 0.3333, 0.5, 0.4676], ["C", 0.5, 0.8333, 0.4676], ["C", 0.5, 0.3333, 0.4676], ["C", 0.6667, 0.6667, 0.4676], ["C", 0.8333, 0.0, 0.4676], ["C", 0.6667, 0.1667, 0.4676], ["C", 0.8333, 0.5, 0.4676], ["C", 0.0, 0.8333, 0.4676], ["C", 0.0, 0.3333, 0.4676], ["Si", 0.1667, 0.6667, 0.427], ["Si", 0.3333, 0.0, 0.427], ["Si", 0.1667, 0.1667, 0.427], ["Si", 0.3333, 0.5, 0.427], ["Si", 0.5, 0.8333, 0.427], ["Si", 0.5, 0.3333, 0.427], ["Si", 0.6667, 0.6667, 0.427], ["Si", 0.8333, 0.0, 0.427], ["Si", 0.6667, 0.1667, 0.427], ["Si", 0.8333, 0.5, 0.427], ["Si", 0.0, 0.8333, 0.427], ["Si", 0.0, 0.3333, 0.427], ["C", 1.0, 0.5, 0.4136], ["C", 0.1667, 0.8333, 0.4136], ["C", 0.0, 0.0, 0.4136], ["C", 0.1667, 0.3333, 0.4136], ["C", 0.3333, 0.6667, 0.4136], ["C", 0.3333, 0.1667, 0.4136], ["C", 0.5, 0.5, 0.4136], ["C", 0.6667, 0.8333, 0.4136], ["C", 0.5, 1.0, 0.4136], ["C", 0.6667, 0.3333, 0.4136], ["C", 0.8333, 0.6667, 0.4136], ["C", 0.8333, 0.1667, 0.4136], ["Si", 1.0, 0.5, 0.3728], ["Si", 0.1667, 0.8333, 0.3728], ["Si", 0.0, 0.0, 0.3728], ["Si", 0.1667, 0.3333, 0.3728], ["Si", 0.3333, 0.6667, 0.3728], ["Si", 0.3333, 0.1667, 0.3728], ["Si", 0.5, 0.5, 0.3728], ["Si", 0.6667, 0.8333, 0.3728], ["Si", 0.5, 1.0, 0.3728], ["Si", 0.6667, 0.3333, 0.3728], ["Si", 0.8333, 0.6667, 0.3728], ["Si", 0.8333, 0.1667, 0.3728], ["C", 0.1667, 0.6667, 0.3593], ["C", 0.3333, 0.0, 0.3593], ["C", 0.1667, 0.1667, 0.3593], ["C", 0.3333, 0.5, 0.3593], ["C", 0.5, 0.8333, 0.3593], ["C", 0.5, 0.3333, 0.3593], ["C", 0.6667, 0.6667, 0.3593], ["C", 0.8333, 0.0, 0.3593], ["C", 0.6667, 0.1667, 0.3593], ["C", 0.8333, 0.5, 0.3593], ["C", 0.0, 0.8333, 0.3593], ["C", 0.0, 0.3333, 0.3593], ["H", 0.1667, 0.6667, 0.3363], ["H", 0.3333, 0.0, 0.3363], ["H", 0.1667, 0.1667, 0.3363], ["H", 0.3333, 0.5, 0.3363], ["H", 0.5, 0.8333, 0.3363], ["H", 0.5, 0.3333, 0.3363], ["H", 0.6667, 0.6667, 0.3363], ["H", 0.8333, 0.0, 0.3363], ["H", 0.6667, 0.1667, 0.3363], ["H", 0.8333, 0.5, 0.3363], ["H", 0.0, 0.8333, 0.3363], ["H", 0.0, 0.3333, 0.3363], ["Si", 0.9988, 0.5018, 0.0002], ["Si", 0.1631, 0.8338, 0.9994], ["Si", 0.0003, 0.0057, 0.9998], ["Si", 0.1648, 0.335, 0.0], ["Si", 0.3301, 0.6654, 0.0005], ["Si", 0.3321, 0.1671, 0.9996], ["Si", 0.4989, 0.4975, 0.9998], ["Si", 0.6655, 0.8322, 0.0012], ["Si", 0.501, 0.0018, 0.9992], ["Si", 0.6657, 0.3359, 0.9999], ["Si", 0.8321, 0.6664, 0.0011], ["Si", 0.831, 0.1666, 0.0002], ["C", 0.1651, 0.6684, 0.0136], ["C", 0.3326, 0.9989, 0.0123], ["C", 0.1666, 0.1697, 0.0135], ["C", 0.333, 0.4998, 0.0131], ["C", 0.4983, 0.8335, 0.0131], ["C", 0.4988, 0.3328, 0.0137], ["C", 0.6649, 0.6658, 0.0134], ["C", 0.8318, 0.0002, 0.0137], ["C", 0.6656, 0.1683, 0.013], ["C", 0.8329, 0.5004, 0.014], ["C", 0.9986, 0.8366, 0.013], ["C", 0.9979, 0.3341, 0.0132], ["Si", 0.1662, 0.6672, 0.0541], ["Si", 0.3333, 0.9994, 0.0536], ["Si", 0.1668, 0.1675, 0.054], ["Si", 0.3333, 0.4994, 0.054], ["Si", 0.4994, 0.8334, 0.054], ["Si", 0.4996, 0.3331, 0.054], ["Si", 0.6662, 0.6662, 0.0542], ["Si", 0.8333, 1.0, 0.0542], ["Si", 0.6663, 0.1671, 0.0539], ["Si", 0.8333, 0.4997, 0.0543], ["Si", 0.9999, 0.8342, 0.0539], ["Si", 0.9994, 0.3334, 0.054], ["C", 0.1667, 0.5, 0.0676], ["C", 0.3333, 0.8333, 0.0676], ["C", 0.1667, 1.0, 0.0676], ["C", 0.3333, 0.3333, 0.0676], ["C", 0.5, 0.6667, 0.0676], ["C", 0.5, 0.1667, 0.0676], ["C", 0.6667, 0.5, 0.0676], ["C", 0.8333, 0.8333, 0.0676], ["C", 0.6667, 1.0, 0.0676], ["C", 0.8333, 0.3333, 0.0676], ["C", 0.0, 0.6667, 0.0676], ["C", 0.0, 0.1667, 0.0676], ["Si", 0.1667, 0.5, 0.1083], ["Si", 0.3333, 0.8333, 0.1083], ["Si", 0.1667, 1.0, 0.1083], ["Si", 0.3333, 0.3333, 0.1083], ["Si", 0.5, 0.6667, 0.1083], ["Si", 0.5, 0.1667, 0.1083], ["Si", 0.6667, 0.5, 0.1083], ["Si", 0.8333, 0.8333, 0.1083], ["Si", 0.6667, 1.0, 0.1083], ["Si", 0.8333, 0.3333, 0.1083], ["Si", 0.0, 0.6667, 0.1083], ["Si", 0.0, 0.1667, 0.1083], ["C", 0.1667, 0.6667, 0.1219], ["C", 0.3333, 0.0, 0.1219], ["C", 0.1667, 0.1667, 0.1219], ["C", 0.3333, 0.5, 0.1219], ["C", 0.5, 0.8333, 0.1219], ["C", 0.5, 0.3333, 0.1219], ["C", 0.6667, 0.6667, 0.1219], ["C", 0.8333, 0.0, 0.1219], ["C", 0.6667, 0.1667, 0.1219], ["C", 0.8333, 0.5, 0.1219], ["C", 0.0, 0.8333, 0.1219], ["C", 0.0, 0.3333, 0.1219], ["Si", 0.1667, 0.6667, 0.1625], ["Si", 0.3333, 0.0, 0.1625], ["Si", 0.1667, 0.1667, 0.1625], ["Si", 0.3333, 0.5, 0.1625], ["Si", 0.5, 0.8333, 0.1625], ["Si", 0.5, 0.3333, 0.1625], ["Si", 0.6667, 0.6667, 0.1625], ["Si", 0.8333, 0.0, 0.1625], ["Si", 0.6667, 0.1667, 0.1625], ["Si", 0.8333, 0.5, 0.1625], ["Si", 0.0, 0.8333, 0.1625], ["Si", 0.0, 0.3333, 0.1625], ["C", 1.0, 0.5, 0.1759], ["C", 0.1667, 0.8333, 0.1759], ["C", 0.0, 0.0, 0.1759], ["C", 0.1667, 0.3333, 0.1759], ["C", 0.3333, 0.6667, 0.1759], ["C", 0.3333, 0.1667, 0.1759], ["C", 0.5, 0.5, 0.1759], ["C", 0.6667, 0.8333, 0.1759], ["C", 0.5, 1.0, 0.1759], ["C", 0.6667, 0.3333, 0.1759], ["C", 0.8333, 0.6667, 0.1759], ["C", 0.8333, 0.1667, 0.1759], ["Si", 1.0, 0.5, 0.2166], ["Si", 0.1667, 0.8333, 0.2166], ["Si", 0.0, 0.0, 0.2166], ["Si", 0.1667, 0.3333, 0.2166], ["Si", 0.3333, 0.6667, 0.2166], ["Si", 0.3333, 0.1667, 0.2166], ["Si", 0.5, 0.5, 0.2166], ["Si", 0.6667, 0.8333, 0.2166], ["Si", 0.5, 1.0, 0.2166], ["Si", 0.6667, 0.3333, 0.2166], ["Si", 0.8333, 0.6667, 0.2166], ["Si", 0.8333, 0.1667, 0.2166], ["C", 0.1667, 0.6667, 0.2302], ["C", 0.3333, 0.0, 0.2302], ["C", 0.1667, 0.1667, 0.2302], ["C", 0.3333, 0.5, 0.2302], ["C", 0.5, 0.8333, 0.2302], ["C", 0.5, 0.3333, 0.2302], ["C", 0.6667, 0.6667, 0.2302], ["C", 0.8333, 0.0, 0.2302], ["C", 0.6667, 0.1667, 0.2302], ["C", 0.8333, 0.5, 0.2302], ["C", 0.0, 0.8333, 0.2302], ["C", 0.0, 0.3333, 0.2302], ["H", 0.1667, 0.6667, 0.2532], ["H", 0.3333, 0.0, 0.2532], ["H", 0.1667, 0.1667, 0.2532], ["H", 0.3333, 0.5, 0.2532], ["H", 0.5, 0.8333, 0.2532], ["H", 0.5, 0.3333, 0.2532], ["H", 0.6667, 0.6667, 0.2532], ["H", 0.8333, 0.0, 0.2532], ["H", 0.6667, 0.1667, 0.2532], ["H", 0.8333, 0.5, 0.2532], ["H", 0.0, 0.8333, 0.2532], ["H", 0.0, 0.3333, 0.2532], ["O", 0.6135, 0.3674, 0.6707], ["O", 0.9885, 0.1103, 0.8436], ["O", 0.8697, 0.1929, 0.6251], ["Ta", 0.2398, 0.7542, 0.6578], ["O", 0.2552, 0.2286, 0.7659], ["Ta", 0.4908, 0.6561, 0.6508], ["O", 0.4227, 0.7728, 0.7899], ["O", 0.6987, 0.073, 0.8271], ["O", 0.8231, 0.0453, 0.9175], ["O", 0.5303, 0.8567, 0.9117], ["O", 0.5108, 0.0297, 0.6246], ["O", 0.6786, 0.1579, 0.7255], ["Ta", 0.6879, 0.7062, 0.7733], ["O", 0.9407, 0.2657, 0.7969], ["O", 0.3487, 0.1695, 0.6266], ["O", 0.3221, 0.2774, 0.8253], ["Ta", 0.6495, 0.964, 0.9407], ["Ta", 0.3792, 0.3865, 0.7898], ["O", 0.7487, 0.5415, 0.8557], ["O", 0.3291, 0.7556, 0.7337], ["O", 0.3137, 0.65, 0.9656], ["O", 0.0345, 0.9035, 0.7386], ["O", 0.1412, 0.8247, 0.9637], ["O", 0.1836, 0.9863, 0.8122], ["O", 0.4241, 0.7848, 0.6705], ["O", 0.845, 0.3382, 0.6699], ["O", 0.8275, 0.154, 0.9647], ["O", 0.6281, 0.6105, 0.9114], ["Ta", 0.9832, 0.6715, 0.939], ["O", 0.8111, 0.5325, 0.9157], ["O", 0.7937, 0.0533, 0.688], ["O", 0.843, 0.4437, 0.8066], ["O", 0.4476, 0.3848, 0.7167], ["O", 0.3318, 0.559, 0.911], ["Ta", 0.8695, 0.2392, 0.7103], ["O", 0.8192, 0.6364, 0.6257], ["O", 0.0415, 0.3457, 0.9169], ["O", 0.1499, 0.3413, 0.9642], ["O", 0.6628, 0.834, 0.9652], ["O", 0.0914, 0.6717, 0.8201], ["La", 0.8649, 0.8989, 0.6648], ["O", 0.9661, 0.4855, 0.6233], ["O", 0.1159, 0.5781, 0.7705], ["O", 0.24, 0.4655, 0.7322], ["O", 0.5617, 0.264, 0.8387], ["O", 0.7164, 0.7804, 0.8726], ["Ta", 0.2781, 0.3662, 0.7042], ["O", 0.4297, 0.5095, 0.8647], ["Ta", 0.8146, 0.686, 0.8841], ["O", 0.7005, 0.8636, 0.8054], ["Ta", 0.0287, 0.8024, 0.8212], ["O", 0.1298, 0.1549, 0.9115], ["O", 0.1259, 0.559, 0.6652], ["O", 0.9557, 0.173, 0.7373], ["O", 0.6662, 0.3488, 0.9647], ["O", 0.8711, 0.6215, 0.6832], ["O", 0.1611, 0.3557, 0.6236], ["La", 0.6394, 0.3642, 0.7323], ["O", 0.2947, 0.0794, 0.8712], ["O", 0.0581, 0.2987, 0.6838], ["O", 0.3513, 0.4867, 0.6712], ["O", 0.8337, 0.6563, 0.9659], ["Ta", 0.6733, 0.4354, 0.8191], ["O", 0.0074, 0.5159, 0.9645], ["O", 0.754, 0.604, 0.7508], ["O", 0.0057, 0.0309, 0.9646], ["O", 0.4765, 0.7778, 0.8553], ["O", 0.5064, 0.4906, 0.9646], ["Ta", 0.3588, 0.1119, 0.8349], ["O", 0.1797, 0.8223, 0.6252], ["Ta", 0.5039, 0.1764, 0.6484], ["O", 0.9804, 0.8074, 0.9139], ["O", 0.5835, 0.5509, 0.8091], ["Ta", 0.8727, 0.0772, 0.8127], ["La", 0.2685, 0.0499, 0.9236], ["O", 0.503, 0.5216, 0.6241], ["Ta", 0.309, 0.6244, 0.7614], ["O", 0.2432, 0.46, 0.7962], ["La", 0.1844, 0.3144, 0.8672], ["Ta", 0.0004, 0.1675, 0.9366], ["Ta", 0.0186, 0.3562, 0.6481], ["Ta", 0.5095, 0.673, 0.8858], ["O", 0.0885, 0.4399, 0.8446], ["O", 0.6711, 0.3276, 0.6225], ["O", 0.657, 0.8189, 0.6259], ["Ta", 0.0739, 0.0874, 0.7475], ["O", 0.9953, 0.9926, 0.6259], ["O", 0.461, 0.0692, 0.6801], ["O", 0.6319, 0.7287, 0.6794], ["O", 0.4731, 0.5698, 0.7649], ["O", 0.1753, 0.8175, 0.6872], ["O", 0.9674, 0.0305, 0.7833], ["La", 0.0347, 0.6841, 0.7263], ["Ta", 0.8009, 0.4871, 0.6543], ["O", 0.1282, 0.6477, 0.9181], ["O", 0.8653, 0.7378, 0.7989], ["Ta", 0.6113, 0.4468, 0.9363], ["O", 0.8976, 0.4224, 0.7245], ["O", 0.483, 0.2955, 0.9158], ["Ta", 0.534, 0.885, 0.8217], ["O", 0.9796, 0.8056, 0.8594], ["O", 0.1681, 0.161, 0.7098], ["O", 0.519, 0.0035, 0.9634], ["O", 0.3269, 0.1608, 0.9652], ["La", 0.5672, 0.9113, 0.7108], ["O", 0.4198, 0.9773, 0.8261], ["Ta", 0.1837, 0.5239, 0.9362], ["O", 0.6835, 0.829, 0.7467], ["O", 0.5372, 0.3315, 0.7835], ["O", 0.3411, 0.6718, 0.6238], ["Ta", 0.0431, 0.4645, 0.808]]}, "definitions": "The barrier for holes is the channel's valence edge less the insulator's, and that for electrons is the insulator's conduction edge less the channel's. By our own rule, the glass's valence edge passes over one filled level for every 20 anions, which in oxides usually puts it 0.2 to 0.7 eV under the highest, and with nitrogen can put it further. Its conduction edge passes over up to as many empty levels that are spread over fewer than ten atoms.", "run_times": ["r²SCAN and HSE06 on the channel's crystal (8 atoms): 8 s on 16 vCPUs (Intel Xeon).", "melt, quench and vibrations of the glass with PET-MAD, 6 runs (99 atoms): 1,501 to 2,446 s each on 4 vCPUs (AMD EPYC).", "r²SCAN relaxation of the glass in the DFT code, 6 runs (99 atoms): 170 to 598 s each on 16 vCPUs (AMD EPYC, Intel Xeon).", "levels of the glass in the DFT code, once with HSE06 and twice with dielectric-dependent PBE0, 6 runs (99 atoms): 294 to 474 s each on 16 vCPUs (AMD EPYC, Intel Xeon).", "melt and quench of the insulator on the channel with PET-MAD, 10 runs (279 atoms): 674 to 2,924 s each on 16 vCPUs (AMD EPYC, Intel Xeon).", "r²SCAN relaxation of the stack in the DFT code, 10 runs (375 atoms): 217 to 398 s each on 16 vCPUs (AMD EPYC, Intel Xeon)."]}